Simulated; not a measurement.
{"formula": "Zr6GeP2", "space_group": "P-62m", "property": "Bader charges", "method": {"name": "r²SCAN, with Bader's analysis of the density", "program": "our DFT code", "known_error": "In our tests on over 100 crystals, our DFT code's and VASP's mean charges of an element differed by 0.01 e in the median, and by about 0.3 e at most, in perchlorates, where our DFT code's match a calculation with all the electrons."}, "notes": ["A Bader charge is not an oxidation state: in a salt it's usually smaller, and in an alloy it also counts how the atoms share the space.", "Our own script averages the atoms' charges, and gives any maximum of the density on a bond between two like atoms of a non-metal or metalloid to those atoms.", "Electrons between the atoms, as in an electride, count as an atom's unless the density has a maximum there."], "values": {"mean_charges_e": {"Zr": 0.99, "Ge": -1.99, "P": -1.99}, "mean_basin_volumes_Å3": {"Zr": 17.1, "Ge": 22.8, "P": 24.0}}, "structure": {"cell": {"a": 7.217, "c": 3.841}, "sites": [["Zr", "3f", 0.4118, 0, 0], ["Zr", "3g", 0.741, 0, 0.5], ["Ge", "1a", 0, 0, 0], ["P", "2d", "1/3", "2/3", 0.5]], "relaxed_in": "r²SCAN", "starting_structure": "a calculated one from the Open Quantum Materials Database"}, "ground_state": {"method": "r²SCAN", "program": "our DFT code", "energy_above_hull_meV_per_atom": 50, "magnetic_order": "none"}, "run_times": {"this_property": ["Our DFT code, r²SCAN single point with Bader charges (9 atoms, 637 k-points): 47 s on 4 vCPUs (AMD EPYC)."]}}